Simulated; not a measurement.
{"formula": "Sc4CoZn", "space_group": "F-43m", "property": "relaxed structure and formation energy", "method": {"name": "r²SCAN", "program": "dft", "known_error": "On magnetic metals in our tests, it missed measured formation enthalpies by 0.08 eV per atom and volumes by 2% on average. Its competing phases and elements may have used any of our builds. Put on one zero, their energies agreed within 0.13 meV per atom in nine of ten, but about one magnetic run in fifty ended in another state."}, "notes": ["A learned potential took the relaxation's first steps, and DFT finished it. No distortion of lower symmetry was looked for, except any that an order of spins or orbitals brings, so the crystal may be unstable against one.", "The hull is built from a list of measured and predicted phases of these elements, in the same method. Most of those were relaxed by a learned potential and then loosely by DFT, which in a few left the potential's cell as it was.", "In our tests the cohesive energies of 22 transition metals missed by 0.4 eV per atom on average, and a compound carries its elements' errors in proportion.", "The states at the Fermi level are averaged over about 0.1 eV.", "A label such as Sc1 counts that element's sites, in the structure's order.", "The formation energy is relative to hcp Sc (ferromagnetic in r²SCAN, unlike the real metal; the moments lower that metal by about 40 meV per Sc atom), ferromagnetic fcc Co (lower in r²SCAN than its usual form) and hcp Zn.", "Our list of phases has no other structure of this formula, so none was compared.", "r²SCAN puts the magnetic metals Cr, Fe and Co too low in energy beside many of their compounds, so one that has been made can seem unstable, most of all where that element is among its competing phases. In our tests, the formation energies of CoSb, Co₂P, Zr₂Co, HfCo₂, FeGe, FeSi and Cr₃Si lay about 0.1 to 0.2 eV per atom above measured ones, but those of Pt's alloys with Cr or Fe (CrPt₃, FePt, FePt₃ and Fe₃Pt) lay about as far below."], "caution": "Some of these results are doubtful; see the notes after them.", "values": {"formation_energy_eV_per_atom": -0.223, "energy_above_hull_meV_per_atom": 28, "cohesive_energy_eV_per_atom": 3.94, "band_gap_eV": 0.0, "states_at_fermi_level_per_eV_per_atom": 0.81, "unenhanced_sommerfeld_coefficient_mJ_per_K2_per_mol_of_atoms": 1.91, "density_g_per_cm3": 4.34, "volume_Å3_per_atom": 19.4, "magnetic_order": "antiferromagnetic", "kind_of_order_is_decided_in_this_method": false, "net_moment_μB_per_formula_unit": 0.0, "dimensions_of_bonding": 3, "is_polar": false, "nearest_neighbours_Å": {"Sc–Co": 2.54, "Zn–Zn": 2.7, "Sc–Zn": 3.01}, "neighbours": {"Sc1": "3 Co at 2.58 Å, 3 Zn at 3.05 Å and 6 Sc (3 at 3.13 and 3 at 3.25 Å)", "Sc2": "2 Zn at 3.01 Å, 10 Sc (2 at 3.13, 4 at 3.25 and 4 at 3.27 Å) and 2 Co at 3.13 Å", "Sc3": "2 Co at 2.54 Å (152° apart), 2 Zn at 3.15 Å and 10 Sc (6 at 3.25 and 4 at 3.32 Å)", "Co": "9 Sc (3 at 2.54, 3 at 2.58 and 3 at 3.13 Å)", "Zn": "3 Zn at 2.70 Å and 9 Sc (3 at 3.01, 3 at 3.05 and 3 at 3.15 Å) [icosahedron]"}, "shortest_distances_of_other_pairs_Å": {"Co–Co": 3.76}, "lowest_mixture_of_other_formulas": [{"formula": "Sc2CoZn", "space_group": "P4/mmm", "share_of_atoms": 0.667, "formation_energy_eV_per_atom": -0.376, "structure_is_from": "Alexandria"}, {"formula": "Sc", "share_of_atoms": 0.333}], "energy_above_that_mixture_meV_per_atom": 28}, "structure": {"cell": {"a": 12.304}, "sites": [["Sc", "16e", 0.1014, 0.1014, 0.1014], ["Sc", "24f", 0.3118, 0, 0], ["Sc", "24g", 0.559, 0.25, 0.25], ["Co", "16e", 0.8919, 0.8919, 0.8919], ["Zn", "16e", 0.3276, 0.3276, 0.3276]], "relaxed_in": "r²SCAN", "before_relaxation": {"source": "a calculated one from the Alexandria database", "space_group": "F-43m", "cell": {"a": 12.328}, "sites": [["Sc", "16e", 0.1019, 0.1019, 0.1019], ["Sc", "24f", 0.3127, 0, 0], ["Sc", "24g", 0.5596, 0.25, 0.25], ["Co", "16e", 0.8927, 0.8927, 0.8927], ["Zn", "16e", 0.3289, 0.3289, 0.3289]]}}, "notes_on_the_results": {"notes": ["The relaxed crystal is itself among the listed phases, one from Alexandria.", "The magnetic order is undecided, since the lowest states are too close to rank with confidence. DFT often gives a metal weak moments that the real one lacks, so this one's may not be real."]}, "run_times": {"relaxation_and_ground_state": ["The learned potential PET-OMat, first guess at the structure, which DFT may not use (24 atoms): 10 s on 4 vCPUs (AMD EPYC).", "r²SCAN single point, 3 runs (24 atoms): from 31 s (3×3×3 k-mesh, spin-polarised) to 91 s (6×6×6 k-mesh) on 4 vCPUs, summing to 2.7 min.", "r²SCAN single point, 8 runs (spin-polarised): from 21 s to 3.8 min (both of those: 24 atoms, 5×5×5 k-mesh, light settings) on 16 vCPUs, summing to 14 min.", "r²SCAN relaxation (24 atoms, 5×5×5 k-mesh, spin-polarised, 5 steps): 84 s on 16 vCPUs (Intel Xeon).", "r²SCAN single point with band energies (48 atoms, 108 k-points, bands at 39 k-points, spin-polarised): 3.9 min on 16 vCPUs (AMD EPYC).", "Together these used 5.2 vCPU-hours."]}}